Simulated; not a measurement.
{"material": "amorphous SiO₂/largely crystalline HfO₂ with an oxide layer of 50% Sc and 50% Tc", "family": "dipole layers between amorphous silica and largely crystalline hafnia", "design": {"dopant": "Sc", "codopant": "Tc", "share": 50}, "added_cations_1e14_per_cm2": {"Sc": 3.63, "Tc": 3.63}, "method": "Learned potentials made this structure. NEP89 quenched the two films, and PET-MAD relaxed them, and then, with every mass set to 25 u, melted the middle of the stack at 5000 K, held it at 3200 K for 4.5 ps, cooled it to 1400 K in 9 ps and then to 100 K, and relaxed it. r²SCAN at 500 eV (PAW, Γ point, dipole correction) then relaxed it for up to 12 steps, towards 0.12 eV/Å. Atoms tagged 0 stayed where the potentials put them, and those tagged 2 moved as one body. The undoped stacks' and crystalline oxides' values were calculated beforehand in the DFT code, with the same PAW files. A threshold shift is the vacuum step of a blank, which is the same stack with a layer of HfO₂, less this stack's. In trials with Tc alone, no chain of bonds joined the silica to the hafnia in 8 of 11 cells. The shift of such a cell is that of two separate faces with the oxide between them, and not of a bonded gate stack.", "check_against_measurements": "This method missed its check: for six elements, differences between mean shifts were 0.32 V off, where 0.25 was allowed and predicting no change gives 0.44. That supports a large change's direction, and not its size. The other quantities are unchecked. Measured with Sc alone, in other stacks: −0.05 V for a whole film of its oxide, with fixed charge taken out (Adachi et al., ECS Transactions 11(4), 157, 2007). No measured shift was compared for Tc.", "limits": "There is no silicon channel, gate metal or fixed charge, and the layer was put at the interface by hand. The potentials have no explicit long-range electrostatics. PET-MAD's energies favour large dipoles more than r²SCAN's do, so it probably exaggerates differences between layers. The slab's free faces can set its gap. The melt's height is fixed by an assumed volume for each oxide, which the added thickness mostly repeats.", "note": "This is one small glass. Its step scatters from glass to glass by 0.6 to 1.2 V, depending on the layer, so only the mean of many is a prediction. A state's shares are as the DFT code divides it among the atoms, and another division would give other shares.", "zero_of_the_shifts": "The blank only adds HfO₂ to HfO₂, which should shift nothing, yet its vacuum step lies 0.26 ± 0.05 V from that of the stack with no layer, for an unknown cause. So the zero of these shifts is unsure by about that much, and those from the blank were mostly more negative than the measured ones. This layer's mean shift is negative from the blank and positive from the stack with no layer, so the calculation doesn't show which way it moves a threshold.", "threshold_shift_of_all_cells_V": {"mean": -0.241, "standard_error": 0.084, "cells": 105, "mean_from_the_stack_with_no_layer": 0.039}, "r2SCAN": {"vacuum_step_hafnia_less_silica_eV": -1.277, "slab_gap_eV": 1.627, "highest_filled_state_shares": {"O": 0.95, "Si": 0.0, "Hf": 0.04, "Sc": 0.01, "Tc": 0.0}, "lowest_empty_state_shares": {"O": 0.47, "Si": 0.0, "Hf": 0.01, "Sc": 0.02, "Tc": 0.49}, "threshold_shift_V": -0.089, "largest_force_left_eV_per_angstrom": 0.078, "dopants": {"Sc": {"effective_coordination_number": 4.67, "oxygen_bond_angstrom": 2.062, "share_of_its_oxygens_on_Si": 0.31, "share_of_its_oxygens_on_Hf": 0.12}, "Tc": {"effective_coordination_number": 3.95, "oxygen_bond_angstrom": 1.718, "share_of_its_oxygens_on_Si": 0.0, "share_of_its_oxygens_on_Hf": 0.31}}, "Si_O_Si_bridges": 46, "oxygens_on_one_Si": 4, "O_O_bonds": 0}, "structure_from_the_learned_potentials": {"cell_angstrom": [10.5, 10.5, 31.0], "elements": "O O O O O Si Si O Si Si Si Si O O O O O O Si O O O Si O Si Si O Si Si O O O O O O Si O O O O Si O O O O Si Si Si O O O Si Si Si O O O O O O O Si O O O Si O O Si Si O O Hf O O O Hf Hf O O O O Hf O O Hf O O Hf O Hf O O O Hf O O O O O Hf Hf O O O O O O O Hf O O O O O O O Hf Hf Hf Hf O O O O O Hf O O Hf Hf O O Hf Hf O O Hf Hf O Hf Hf O O Sc O O O Tc O Tc O O O O O O O O Sc O O O Tc O O O O O Sc Tc Sc", "tags": "0001110111010010110000111011001110100011000101001010110000100111100011111221121121211121112222111222211222222112111211222111222222121121121112211111111111111111111111111111", "positions_angstrom": [[0.65, 7.372, 8.834], [7.923, 1.244, 9.063], [8.606, 9.774, 6.05], [2.207, 2.688, 13.035], [2.56, 0.296, 11.399], [7.811, 6.594, 10.255], [7.054, 9.508, 6.492], [6.416, 6.466, 11.107], [8.307, 2.8, 9.381], [5.412, 5.382, 11.824], [3.577, 5.791, 7.425], [3.937, 9.426, 13.699], [9.646, 9.429, 8.358], [1.666, 3.479, 5.498], [8.809, 7.891, 10.319], [0.365, 2.667, 7.596], [0.296, 4.226, 12.069], [2.377, 6.147, 11.372], [6.63, 6.561, 7.228], [2.725, 1.775, 7.119], [2.504, 6.864, 6.826], [7.392, 6.573, 8.673], [2.96, 1.385, 12.546], [0.421, 1.527, 11.288], [7.159, 3.054, 12.107], [6.426, 0.661, 8.8], [5.714, 0.395, 10.236], [9.341, 4.878, 12.363], [10.016, 9.482, 6.789], [9.395, 3.806, 5.725], [9.771, 3.171, 9.906], [8.742, 5.465, 10.959], [5.174, 9.847, 12.689], [0.58, 0.2, 6.606], [6.904, 1.469, 12.408], [1.262, 1.297, 7.609], [8.175, 3.65, 8.038], [7.003, 2.709, 5.799], [7.196, 3.23, 10.485], [4.422, 4.672, 10.748], [0.353, 3.848, 6.449], [1.536, 0.612, 9.038], [5.041, 6.431, 7.517], [4.45, 1.798, 12.105], [3.737, 4.37, 6.679], [2.956, 6.636, 12.828], [5.783, 1.675, 6.108], [3.136, 2.977, 6.114], [8.53, 3.522, 12.797], [4.432, 2.27, 5.381], [2.997, 0.343, 13.838], [7.929, 3.869, 6.452], [2.876, 4.951, 10.365], [1.183, 0.285, 10.574], [6.676, 9.743, 8.065], [6.801, 7.912, 6.323], [5.627, 1.62, 7.743], [6.175, 0.134, 5.666], [4.504, 6.155, 12.916], [0.434, 5.36, 7.066], [0.163, 8.031, 6.373], [10.127, 8.455, 9.558], [0.425, 9.364, 10.649], [6.104, 4.165, 12.623], [3.022, 8.249, 13.044], [0.928, 6.899, 7.279], [2.892, 5.455, 8.856], [7.207, 5.324, 6.341], [5.592, 0.682, 11.831], [0.521, 3.115, 10.922], [1.96, 3.591, 10.313], [2.058, 5.901, 13.965], [10.247, 2.368, 20.085], [1.54, 0.031, 23.606], [10.284, 8.136, 25.616], [1.538, 6.435, 20.024], [6.814, 7.713, 20.207], [3.287, 1.447, 24.09], [3.306, 9.174, 21.742], [10.306, 1.134, 21.912], [6.788, 0.078, 25.561], [1.56, 8.927, 19.898], [10.285, 6.696, 24.093], [6.776, 9.157, 21.723], [1.562, 1.109, 19.97], [8.549, 4.979, 21.423], [5.035, 7.81, 23.802], [9.132, 7.314, 15.966], [1.518, 10.271, 21.5], [5.024, 1.404, 20.107], [5.036, 9.284, 25.191], [8.547, 5.282, 23.607], [3.286, 0.078, 25.562], [8.533, 7.808, 23.805], [3.155, 2.298, 20.205], [3.235, 1.195, 21.949], [3.053, 5.342, 17.761], [6.782, 8.136, 25.619], [5.036, 2.562, 23.799], [6.788, 5.327, 25.562], [5.036, 4.033, 25.19], [1.533, 5.021, 21.389], [8.564, 8.824, 19.996], [10.289, 5.327, 25.566], [3.286, 5.328, 25.564], [3.287, 8.138, 25.617], [8.547, 0.03, 23.607], [1.538, 5.28, 23.607], [10.288, 0.076, 25.564], [10.272, 7.664, 20.328], [10.35, 3.89, 21.575], [8.537, 2.559, 23.804], [3.274, 6.45, 21.959], [1.527, 3.631, 19.637], [10.296, 6.376, 21.953], [1.536, 7.809, 23.806], [8.569, 1.019, 19.993], [3.317, 7.744, 20.293], [3.285, 6.698, 24.092], [6.784, 6.698, 24.093], [1.537, 9.283, 25.192], [5.003, 6.421, 19.984], [6.529, 3.898, 21.309], [3.771, 2.775, 18.145], [5.041, 0.035, 23.606], [10.288, 2.886, 25.614], [8.537, 9.282, 25.192], [6.785, 2.888, 25.615], [1.539, 2.559, 23.802], [1.539, 4.032, 25.191], [8.58, 10.211, 21.519], [3.289, 2.887, 25.616], [8.381, 5.089, 17.314], [5.042, 5.212, 21.546], [6.786, 1.449, 24.091], [6.799, 6.43, 21.927], [6.598, 6.241, 15.581], [8.54, 4.032, 25.191], [5.06, 10.309, 21.476], [6.85, 1.179, 21.928], [6.976, 2.247, 20.167], [10.288, 1.446, 24.09], [5.038, 5.283, 23.605], [3.424, 3.942, 21.334], [2.221, 3.844, 14.606], [9.499, 5.963, 13.512], [4.174, 4.203, 15.557], [10.331, 9.084, 21.788], [4.255, 4.254, 17.286], [4.605, 0.036, 17.664], [6.004, 0.732, 16.946], [0.738, 4.565, 15.844], [1.389, 7.876, 15.875], [6.701, 1.898, 18.043], [7.033, 7.491, 18.054], [5.263, 1.536, 15.598], [3.033, 7.866, 18.058], [2.217, 2.319, 15.988], [0.048, 7.929, 18.135], [0.226, 6.254, 14.975], [1.714, 10.199, 17.2], [8.532, 3.549, 19.944], [4.2, 9.332, 15.267], [7.765, 6.55, 16.751], [5.767, 4.711, 17.861], [10.249, 2.318, 18.095], [7.136, 10.084, 16.5], [5.057, 8.924, 19.938], [8.589, 6.355, 20.024], [3.252, 0.581, 15.945], [1.543, 8.498, 17.474], [1.128, 3.337, 17.447]]}, "structure_after_r2SCAN": {"cell_angstrom": [10.5, 10.5, 31.0], "elements": "O O O O O Si Si O Si Si Si Si O O O O O O Si O O O Si O Si Si O Si Si O O O O O O Si O O O O Si O O O O Si Si Si O O O Si Si Si O O O O O O O Si O O O Si O O Si Si O O Hf O O O Hf Hf O O O O Hf O O Hf O O Hf O Hf O O O Hf O O O O O Hf Hf O O O O O O O Hf O O O O O O O Hf Hf Hf Hf O O O O O Hf O O Hf Hf O O Hf Hf O O Hf Hf O Hf Hf O O Sc O O O Tc O Tc O O O O O O O O Sc O O O Tc O O O O O Sc Tc Sc", "tags": "0001110111010010110000111011001110100011000101001010110000100111100011111221121121211121112222111222211222222112111211222111222222121121121112211111111111111111111111111111", "positions_angstrom": [[0.65, 7.372, 8.834], [7.923, 1.244, 9.063], [8.606, 9.774, 6.05], [2.199, 2.573, 13.116], [2.54, 0.233, 11.455], [7.849, 6.575, 10.244], [7.054, 9.508, 6.492], [6.464, 6.429, 11.096], [8.324, 2.795, 9.372], [5.465, 5.345, 11.798], [3.577, 5.791, 7.425], [4.033, 9.358, 13.698], [9.646, 9.429, 8.358], [1.666, 3.479, 5.498], [8.82, 7.886, 10.315], [0.365, 2.667, 7.596], [0.341, 4.199, 12.047], [2.437, 6.121, 11.371], [6.63, 6.561, 7.228], [2.725, 1.775, 7.119], [2.504, 6.864, 6.826], [7.392, 6.573, 8.673], [2.98, 1.3, 12.604], [0.434, 1.517, 11.278], [7.202, 3.04, 12.1], [6.426, 0.661, 8.8], [5.707, 0.4, 10.228], [9.401, 4.865, 12.364], [10.016, 9.482, 6.789], [9.395, 3.806, 5.725], [9.795, 3.156, 9.888], [8.799, 5.468, 10.965], [5.227, 9.805, 12.656], [0.58, 0.2, 6.606], [6.931, 1.457, 12.385], [1.262, 1.297, 7.609], [8.175, 3.65, 8.038], [7.003, 2.709, 5.799], [7.229, 3.242, 10.483], [4.463, 4.64, 10.728], [0.353, 3.848, 6.449], [1.536, 0.612, 9.038], [5.041, 6.431, 7.517], [4.451, 1.747, 12.131], [3.737, 4.37, 6.679], [3.039, 6.587, 12.82], [5.783, 1.675, 6.108], [3.136, 2.977, 6.114], [8.566, 3.519, 12.79], [4.432, 2.27, 5.381], [3.106, 0.272, 13.903], [7.929, 3.869, 6.452], [2.914, 4.924, 10.354], [1.193, 0.271, 10.577], [6.676, 9.743, 8.065], [6.801, 7.912, 6.323], [5.627, 1.62, 7.743], [6.175, 0.134, 5.666], [4.59, 6.147, 12.888], [0.434, 5.36, 7.066], [0.163, 8.031, 6.373], [10.132, 8.455, 9.553], [0.433, 9.353, 10.646], [6.128, 4.127, 12.617], [3.072, 8.197, 13.08], [0.928, 6.899, 7.279], [2.892, 5.455, 8.856], [7.207, 5.324, 6.341], [5.617, 0.666, 11.826], [0.549, 3.098, 10.898], [2.005, 3.558, 10.314], [2.197, 5.782, 13.948], [10.745, 2.011, 20.103], [2.042, -0.35, 23.607], [10.786, 7.755, 25.617], [2.037, 6.084, 20.029], [7.293, 7.374, 20.237], [3.789, 1.066, 24.09], [3.791, 8.81, 21.748], [10.808, 0.766, 21.911], [7.291, -0.303, 25.561], [2.069, 8.593, 19.864], [10.787, 6.315, 24.093], [7.264, 8.8, 21.734], [2.073, 0.778, 19.961], [9.037, 4.63, 21.416], [5.538, 7.43, 23.803], [9.45, 7.22, 16.043], [2.026, 9.93, 21.488], [5.523, 1.043, 20.097], [5.539, 8.903, 25.192], [9.05, 4.901, 23.607], [3.788, -0.303, 25.563], [9.035, 7.427, 23.805], [3.664, 1.968, 20.155], [3.738, 0.847, 21.925], [3.052, 4.902, 17.536], [7.285, 7.756, 25.62], [5.538, 2.181, 23.8], [7.29, 4.946, 25.562], [5.539, 3.652, 25.19], [2.026, 4.661, 21.391], [9.053, 8.464, 20.013], [10.791, 4.946, 25.567], [3.789, 4.948, 25.565], [3.789, 7.757, 25.617], [9.05, -0.35, 23.607], [2.041, 4.9, 23.608], [10.791, -0.305, 25.565], [10.763, 7.308, 20.329], [10.845, 3.532, 21.59], [9.039, 2.178, 23.805], [3.768, 6.089, 21.958], [1.995, 3.305, 19.632], [10.785, 6.012, 21.944], [2.038, 7.428, 23.806], [9.057, 0.66, 19.992], [3.812, 7.392, 20.293], [3.787, 6.317, 24.092], [7.286, 6.317, 24.093], [2.039, 8.902, 25.192], [5.493, 6.068, 19.991], [6.994, 3.539, 21.276], [4.431, 2.598, 18.176], [5.543, -0.346, 23.606], [10.791, 2.505, 25.614], [9.039, 8.901, 25.192], [7.287, 2.507, 25.616], [2.042, 2.178, 23.803], [2.041, 3.651, 25.192], [9.078, 9.852, 21.52], [3.791, 2.506, 25.616], [8.418, 4.871, 16.975], [5.527, 4.852, 21.548], [7.288, 1.068, 24.091], [7.3, 6.06, 21.926], [6.823, 6.499, 15.439], [9.042, 3.652, 25.191], [5.54, 9.963, 21.476], [7.346, 0.819, 21.928], [7.468, 1.887, 20.171], [10.79, 1.065, 24.09], [5.54, 4.902, 23.606], [3.918, 3.585, 21.31], [2.412, 3.766, 14.631], [9.603, 5.918, 13.537], [4.461, 4.023, 15.343], [10.847, 8.726, 21.773], [4.436, 4.016, 17.084], [4.989, -0.173, 17.655], [6.364, 0.55, 16.919], [0.87, 4.399, 15.782], [1.806, 7.598, 15.908], [7.178, 1.637, 18.013], [7.398, 7.293, 18.074], [5.572, 1.401, 15.626], [3.511, 7.518, 18.044], [2.656, 2.337, 16.169], [0.538, 7.578, 18.161], [0.401, 6.125, 14.968], [2.156, 9.91, 17.252], [9.022, 3.192, 19.97], [4.385, 9.254, 15.248], [7.985, 6.463, 16.646], [5.778, 4.884, 17.558], [10.682, 2.024, 18.119], [7.454, 9.912, 16.366], [5.539, 8.587, 19.95], [9.086, 5.992, 19.998], [3.545, 0.462, 16.022], [2.021, 8.192, 17.502], [1.352, 3.279, 17.474]]}, "run_times": ["melt and quench of 2 cells with the learned potential PET-MAD, 64 runs (172 atoms): 2,296 to 7,483 s each on 4 vCPUs (AMD EPYC, Intel Xeon).", "r²SCAN relaxation, 128 runs (172 atoms): 174 to 1,281 s each on 16 vCPUs (AMD EPYC, Intel Xeon).", "HSE06 single point, 4 runs (172 atoms): 741 to 2,002 s each on 16 vCPUs (AMD EPYC, Intel Xeon)."]}